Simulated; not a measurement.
{"formula": "LiV3O8", "space_group": "P2_1/m", "property": "relaxed structure and ground state", "method": {"name": "r²SCAN0", "program": "dft", "in_general": "The crystal is relaxed with density functional theory in a plane-wave PAW code, using r²SCAN0, a hybrid of r²SCAN with a quarter of exact exchange, with spin. DFT starts from a learned potential's guess (PET-MAD or PET-OMat) where that lies near the starting structure, and from the starting structure too where the guess goes far. A few collinear magnetic orders are tried wherever a moment survives, and the relaxation keeps the starting symmetry unless such an order lowers it. All this is at 0 K, for perfectly ordered crystals, without zero-point energy, spin–orbit coupling, a Hubbard U or long-range dispersion forces. Here r²SCAN relaxes each crystal first and searches its magnetic orders. r²SCAN0 then relaxes it again on a coarser k-mesh, and its energy is corrected to the usual mesh by the change that r²SCAN shows between the two. In HSE06, where we tested it, that leaves an error of about 2 meV per atom in an insulator, and up to 20 in a metal. Where both functionals give a crystal no moments and a gap of over 0.15 eV, and r²SCAN shows that the coarser mesh displaces its structure, that is corrected in the same way.", "caveats": ["Here k is in the reciprocal axes of the conventional cell. r²SCAN0 is meant for wide gaps. In our tests, those that it put under 5 eV were 0.8 eV too wide on average."]}, "values": {"volume_Å3_per_atom": 11.0, "density_g_per_cm3": 3.62, "formation_energy_eV_per_atom": -2.495, "band_gap_eV": 4.07, "least_direct_gap_eV": 4.46, "magnetic_order": "none"}, "structure": {"cell": {"a": 6.644, "b": 3.526, "c": 11.661, "beta": 104.97}, "sites": [["Li", "2e", 0.1818, 0.25, 0.1817], ["V", "2e", 0.6961, 0.25, 0.0375], ["V", "2e", 0.731, 0.25, 0.3079], ["V", "2e", 0.8704, 0.25, 0.5816], ["O", "2e", 0.0525, 0.25, 0.4275], ["O", "2e", 0.1806, 0.25, 0.6758], ["O", "2e", 0.3927, 0.25, 0.9601], ["O", "2e", 0.5061, 0.25, 0.2219], ["O", "2e", 0.6718, 0.25, 0.4508], ["O", "2e", 0.7638, 0.25, 0.6873], ["O", "2e", 0.8208, 0.25, 0.9385], ["O", "2e", 0.8719, 0.25, 0.1723]], "relaxed_in": "r²SCAN0", "starting_structure": "a calculated one from the Materials Project", "before_relaxation": {"space_group": "P2_1/m", "cell": {"a": 6.658, "b": 3.557, "c": 11.718, "beta": 104.44}, "sites": [["Li", "2e", 0.1839, 0.25, 0.1822], ["V", "2e", 0.6966, 0.25, 0.0385], ["V", "2e", 0.7292, 0.25, 0.307], ["V", "2e", 0.8699, 0.25, 0.5809], ["O", "2e", 0.0508, 0.25, 0.4286], ["O", "2e", 0.1827, 0.25, 0.6751], ["O", "2e", 0.3929, 0.25, 0.9582], ["O", "2e", 0.5001, 0.25, 0.2186], ["O", "2e", 0.6666, 0.25, 0.4515], ["O", "2e", 0.764, 0.25, 0.691], ["O", "2e", 0.8253, 0.25, 0.9375], ["O", "2e", 0.8752, 0.25, 0.1745]]}}, "notes_on_the_results": {"notes": ["Relaxed LiV₃O₈: space group P2_1/m, 24 atoms in the primitive cell, 11.00 Å³ per atom, 3.62 g/cm³", "Neighbours: Li has 6 O at 2.03 to 2.30 Å [LiO₆ octahedron, uneven bonds, angles 78 to 103°]. V1 has 5 O at 1.59 to 1.98 Å [distorted VO₅ square pyramid]. V2 has 6 O (1 at 1.57 and 5 at 1.81 to 2.23 Å) [VO₆ octahedron, uneven bonds, angles 73 to 107°]. V3 has 6 O (4 at 1.57 to 1.85, 1 at 2.07 and 1 at 2.41 Å) [VO₆ octahedron, uneven bonds, angles 76 to 107°]. O1 has 4 V (2 at 1.85, 1 at 2.23 and 1 at 2.41 Å, the nearest two 145° apart). O2 and O3 have 3 V at 1.85 to 2.07 Å. O4 has 1 V at 1.57 Å and 1 Li at 2.08 Å. O5 has 2 V at 1.74 and 1.81 Å (121° apart). O6 and O7 have 1 V at 1.57 to 1.59 Å and 2 Li at 2.25 to 2.30 Å. O8 has 2 V at 1.70 and 2.03 Å and 1 Li at 2.03 Å. The shortest V–V distance is 3.08 Å, Li–V 3.23 Å and Li–Li 3.53 Å.", "Formation energy: −2.495 eV per atom, from bcc Li (space group Im-3m), bcc V (space group Im-3m, ferromagnetic in the lowest state that our search found in r²SCAN0, unlike the real metal) and O₂ molecules.", "Magnetism: no moments.", "r²SCAN had relaxed the crystal to 11.22 Å³ per atom.", "Band gap (r²SCAN0): 4.07 eV, indirect, from a point near k = (0.5, 0.46, −0.49) to the zone-boundary point k = (0.5, 0, 0). The least direct gap is 4.46 eV, at the zone-boundary point k = (0.5, 0, −0.5). On this structure r²SCAN's gap is 1.96 eV, and its least direct gap is 2.33 eV. Here k is in the reciprocal axes of the conventional cell. r²SCAN0 is meant for wide gaps. In our tests, those that it put under 5 eV were 0.8 eV too wide on average."]}, "run_times": {"this_calculation": ["The learned potential PET-OMat, first guess at the structure, which DFT may not use (24 atoms): 15 s on 4 vCPUs (AMD EPYC).", "r²SCAN single point, 3 runs (24 atoms): from 7 s (40 k-points, spin-polarised) to 9 s (144 k-points) on 16 vCPUs (AMD EPYC), summing to 24 s.", "r²SCAN single point (24 atoms, 18 k-points): 7 s on 4 vCPUs (AMD EPYC).", "r²SCAN relaxation (24 atoms, 40 k-points, 10 steps): 10 s on 16 vCPUs (AMD EPYC).", "r²SCAN0 relaxation (24 atoms, 18 k-points, 10 steps): 60 s on 16 vCPUs (AMD EPYC).", "r²SCAN single point with band energies, 2 runs (24 atoms, 40 k-points): 11 s (bands at 100 k-points) and 13 s (bands at 42 k-points) on 16 vCPUs (Intel Xeon).", "r²SCAN0 single point with band energies (24 atoms, 40 k-points, bands at 4 k-points): 59 s on 16 vCPUs (Intel Xeon).", "Together these used 49 vCPU-minutes."]}}